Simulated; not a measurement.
{"formula": "Ga2SbSe4", "space_group": "P4/nnc", "property": "point defect", "of": {"defect": "Br on Se's site"}, "method": {"name": "DD-RSH-CAM supercell at one k-point, with the atoms held where r²SCAN+rVV10 left them after a search in PBEsol, and corrected for its size", "program": "VASP 6.6.1, with our DFT code for the band gap and the permittivities, and pydefect 0.10.1 for the correction", "known_error": "Seventeen donors' levels were 0.19 eV from measured ones on average, but the six deeper than 0.1 eV were 0.4 off and the worst 1.7."}, "notes": ["Charges from +1 to −3 were calculated, in a supercell of 56 atoms whose images lie 10.8 Å apart. There, at one mean-value k-point, away from Γ, VASP relaxed 20 defect structures with PBEsol, and then, with r²SCAN+rVV10, the best at each charge that the defect held. A relaxation stops, often at its first step in the second functional, once it is predicted to gain under 4 meV more in the first or 8 meV in the second, and that gain is counted. One that runs out of steps may have up to 50 meV left. The size correction (after Kumagai and Oba) uses a static permittivity of 11 to 27 by axis.", "VASP then ran DD-RSH-CAM on six of the defect's structures and on the perfect cell, with the atoms held. Those are the states that were stable in r²SCAN or might become so, and the hybrid hasn't tested any other charge. The valence-band top is the perfect cell's highest level, moved by r²SCAN's step from its k-point to the true top, and the gap of 2.7 eV is DD-RSH-CAM's by our DFT code. These values leave out spin–orbit coupling, which narrows the ground state's gap by 0.07 eV. DD-RSH-CAM's share of exact exchange falls from 100% at short range to 12% at long range, which is the inverse of the crystal's electronic permittivity, and is half way between at 0.4 Å.", "Only the nearest neighbours are listed, so longer bonds may be left out.", "The remaining notes are on the crystal's structure and ground state.", "The gap in r²SCAN+rVV10 is typically 20 to 30% too narrow, by our tests."], "structure": {"origin_choice": 2, "cell": {"a": 7.666, "c": 12.523}, "sites": [["Ga", "4c", 0.25, 0.75, 0.75], ["Ga", "4d", 0.25, 0.75, 0], ["Sb", "4e", 0.25, 0.25, 0.128], ["Se", "16k", 0.0746, 0.585, 0.126]], "relaxed_in": "r²SCAN+rVV10", "starting_structure": "a guess, made by putting other elements into another crystal's structure, and relaxing or resizing it with learned potentials"}, "values": {"host_band_gap_eV": 2.71, "stable_charges": [1, -3], "transition_levels": [{"charges": "+1/-3", "above_valence_band_eV": 1.94, "below_conduction_band_eV": 0.76}]}, "ground_state": {"method": "r²SCAN+rVV10", "program": "our DFT code", "energy_above_hull_meV_per_atom": 0, "magnetic_order": "none"}, "notes_on_the_results": {"notes": ["As the Fermi level rises through the gap, the defect's charge goes from +1 to −3. (+1/−3) lies 1.94 eV above the valence-band top and 0.76 eV below the conduction-band bottom. It takes more than one electron at once (negative U), and there the charge 0 lies 0.27 eV higher, −1 lies 0.31 eV higher and −2 lies 0.19 eV higher.", "Counting from the valence-band top, the study from r²SCAN+rVV10's energies, in HSE06's gap of 2.5 eV, has (+1/−3) at 1.69 eV. That puts (+1/−3) 0.79 eV below HSE06's conduction-band bottom.", "At a charge of +1, it has 2 Ga at 2.53 Å, where Se had 2 Ga at 2.42 Å and 1 Sb at 2.90 Å (of which 1 Sb is now 3.24 Å away). At a charge of −3, it has 2 Sb at 2.89 to 3.50 Å, 2 Ga at 3.12 to 3.35 Å and 3 Se at 3.18 to 3.52 Å, where Se had 2 Ga at 2.42 Å, 1 Sb at 2.90 Å and 1 Se at 3.56 Å, and lies 1.4 Å off the site, and one Sb atom has moved 1.4 Å towards the defect's site."]}, "run_times": {"this_property": ["Our DFT code, r²SCAN DFPT permittivity and Born charges with their ground state (28 atoms, 36 k-points, further k-points of its own for the field's response): 48 s on 16 vCPUs (Intel Xeon).", "Our DFT code, RPA@r²SCAN dielectric matrix at one q-point with its ground state (28 atoms, 1 k-point, 3,070 empty bands, 100 eV screening cutoff): 3.6 min on 16 vCPUs (Intel Xeon).", "Our DFT code, DD-RSH-CAM single point (28 atoms, 18 k-points): 6.7 min on 32 vCPUs (Intel Xeon).", "Our DFT code, DD-RSH-CAM's screened stand-in single point with band energies (28 atoms, 18 k-points, bands at 3 k-points): 6.0 min on 32 vCPUs (Intel Xeon).", "Our DFT code, r²SCAN single point (28 atoms, 18 k-points): 26 s on 4 vCPUs (Intel Xeon).", "Our DFT code, r²SCAN single point (28 atoms, 75 k-points): 8 s on 16 vCPUs (AMD EPYC).", "Our DFT code, r²SCAN single point with band energies (28 atoms, 18 k-points, bands at 24 k-points): 14 s on 16 vCPUs (AMD EPYC).", "Our DFT code, r²SCAN single point with band energies, 2 runs (28 atoms): 25 s (18 k-points, bands at 3 k-points) and 49 s (32 k-points, bands at 4 k-points) on 4 vCPUs (Intel Xeon).", "Our DFT code, HSE06 single point with band energies (28 atoms, 18 k-points, bands at 2 k-points): 3.5 min on 32 vCPUs (Intel Xeon).", "Our DFT code, r²SCAN DFPT Γ-point phonons, permittivity and Born charges with their ground state (28 atoms, 36 k-points, further k-points of its own for the field's response): 1.7 min on 16 vCPUs (AMD EPYC).", "pydefect, finite-size charge corrections, 39 runs: 2 to 4 s each on 4 vCPUs, summing to 1.8 min.", "Its runs, timed or not, include those on the perfect crystal, and the semilocal search for the defect's structures."]}}